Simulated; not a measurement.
{"formula": "Cs2Ba3Cu2Sb2S10", "space_group": "C2/m", "property": "point defect", "of": {"defect": "S vacancy", "site": ["S", "8j", 0.063, 0.1448, 0.7359]}, "method": {"name": "HSE06 supercell at one k-point, with the atoms held where r²SCAN+rVV10 left them after a search in PBEsol, and corrected for its size", "program": "VASP 6.6.1, with our DFT code for the band gap and the permittivities, and pydefect 0.10.1 for the correction", "known_error": "Seven anion vacancies' levels were 0.5 eV from measured ones on average."}, "notes": ["Charges from +4 to 0 were calculated, in a supercell of 57 atoms whose images lie 9.9 Å apart. There, at one mean-value k-point, away from Γ, VASP relaxed 14 defect structures with PBEsol, and then, with r²SCAN+rVV10, the best at each charge that the defect held. A relaxation stops, often at its first step in the second functional, once it is predicted to gain under 4 meV more in the first or 8 meV in the second, and that gain is counted. One that runs out of steps may have up to 50 meV left. The size correction (after Kumagai and Oba) uses a static permittivity of 10.0 to 14.6 by axis. Of three sites it is on the one that is lowest at a charge of +2, by 0.28 and 0.37 eV in PBEsol. Its other charges were started only there, and on another site its levels may differ.", "Only the nearest neighbours are listed, so longer bonds may be left out.", "The remaining notes are on the crystal's structure and ground state.", "r²SCAN+rVV10 puts Cu's and Ag's filled d levels too high, so such a compound's gap is typically 0.6 to 1.1 eV too narrow, and can close."], "caution": "Some of these results are doubtful; see the notes after them.", "values": {"host_band_gap_eV": 2.41, "stable_charges": [0], "further_charges_may_be_stable": true, "transition_levels": []}, "structure": {"cell": {"a": 16.109, "b": 7.41, "c": 9.362, "beta": 116.67}, "sites": [["Cs", "4i", 0.2888, 0, 0.0665], ["Ba", "2a", 0, 0, 0], ["Ba", "4i", 0.1655, 0, 0.5117], ["Cu", "4h", 0, 0.2923, 0.5], ["Sb", "4i", 0.4336, 0, 0.7772], ["S", "4i", 0.3844, 0, 0.4906], ["S", "8j", 0.063, 0.1448, 0.7359], ["S", "8j", 0.1677, 0.2554, 0.2267]], "relaxed_in": "r²SCAN+rVV10", "starting_structure": "a calculated one from the Open Quantum Materials Database"}, "ground_state": {"method": "r²SCAN+rVV10", "program": "our DFT code", "energy_above_hull_meV_per_atom": 0, "magnetic_order": "none"}, "notes_on_the_results": {"notes": ["From another starting structure this defect rearranged the whole cell, so a lower form exists, its energies are upper limits, and its levels may be wrong.", "VASP then ran HSE06 on two of the defect's structures and on the perfect cell, with the atoms held. Those are the states that were stable in r²SCAN or might become so, and the hybrid hasn't tested any other charge. The valence-band top is the perfect cell's highest level, moved by r²SCAN's step from its k-point to the true top, and the gap of 2.4 eV is HSE06's by our DFT code. These values leave out spin–orbit coupling, which hardly changes the ground state's gap.", "A charge of +1 isn't counted, since its last carriers may belong to the host, and stay near the defect only in so small a cell. But it may be a real state of the defect.", "As the Fermi level rises through the gap, the defect's charge seems to go from +1 to 0. (+1/0) isn't settled, and came out 0.13 eV above the valence-band top and 2.29 eV below the conduction-band bottom. No negative state was found to be stable in the gap.", "Counting from the valence-band top, the study from r²SCAN+rVV10's energies, in the same gap, has no level in the gap.", "At a charge of +1, with one unpaired electron and 57% of the atoms' spin on one Cu and two S, one S atom nearby moves 1.1 Å, to lie between two empty sites, and then has 2 Cu at 2.34 Å. At a charge of 0, one S atom nearby moves 1.1 Å, to lie between two empty sites, and then has 2 Cu at 2.38 Å.", "No run was made at a negative charge, since the search stops where PBEsol shows no level of the defect's own for more electrons, so such a state isn't ruled out.", "HSE06 often makes so wide a gap too narrow, by a few tenths of an eV or, in the widest, by over 2 eV, so levels may lie further from one edge or both than is given, and one just inside the true gap may be missed.", "The remark that a lower form exists rests on runs at a charge of −3 and −4, beyond the charges that were calculated here. So a further charge may be stable, but that doesn't show a lower form at any of these."]}, "run_times": {"this_property": ["Our DFT code, r²SCAN single point (19 atoms, 3×3×3 k-mesh): 12 s on 4 vCPUs (AMD EPYC).", "Our DFT code, r²SCAN single point (19 atoms, 100 k-points): 11 s on 16 vCPUs (AMD EPYC).", "Our DFT code, r²SCAN single point with band energies, 3 runs (19 atoms, 3×3×3 k-mesh): from 11 s (bands at 17 k-points) to 16 s (bands at 68 k-points) on 16 vCPUs (AMD EPYC), summing to 41 s.", "Our DFT code, HSE06 single point with band energies (19 atoms, 3×3×3 k-mesh, bands at 3 k-points): 3.1 min on 16 vCPUs (AMD EPYC).", "Our DFT code, r²SCAN single point with band energies (19 atoms, 36 k-points, bands at 4 k-points): 32 s on 4 vCPUs (Intel Xeon).", "Our DFT code, r²SCAN DFPT Γ-point phonons, permittivity and Born charges with their ground state (19 atoms, 36 k-points, further k-points of its own for the field's response): 64 s on 16 vCPUs (AMD EPYC).", "pydefect, finite-size charge corrections, 13 runs: 1 to 4 s each on 4 vCPUs (AMD EPYC), summing to 35 s.", "Its runs, timed or not, include those on the perfect crystal, and the semilocal search for the defect's structures."]}}